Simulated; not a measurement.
{"formula": "Ag2CdSiSe4", "space_group": "I-42m", "property": "Seebeck coefficient against doping and temperature", "of": {"carriers": "holes"}, "method": {"name": "Boltzmann equation at a constant relaxation time, on r²SCAN's bands with spin–orbit coupling and without rVV10", "program": "The DFT code and BoltzTraP2 26.3.1", "known_error": "In our tests on 18 doped crystals with gaps under 1 eV in r²SCAN, it missed 76 measured coefficients by 24 μV/K in the median, and nine in ten by under 100."}, "notes": ["BoltzTraP2 interpolated the bands from 177 k-points that symmetry leaves distinct, and misses further points near the edges by about 1 meV.", "Each mass is that of one parabolic band with as many holes and the same conductivity or Seebeck coefficient. Those are of the holes alone, and count the undoped crystal's own among them.", "The values without an axis are for grains of all orientations side by side.", "While one sign of carrier conducts, the coefficient depends on how the relaxation time changes with energy, and not on its length. The second set of values has scattering in proportion to the density of states, which in doped crystals missed measurements by more, nearly always falling short, and sometimes had the wrong sign.", "The highest power factor is sought among the dopings of 10¹⁷ to 10²¹ per cm³ that give the coefficient the carriers' own sign, and leave the Fermi level within 0.5 eV of the gap.", "Doping only moves the Fermi level in the static crystal's bands, which is crude at 10²¹ per cm³. Phonon drag and polarons are left out, and whether the crystal can be so doped or so heated isn't calculated.", "The remaining notes are on the crystal's structure and ground state.", "r²SCAN+rVV10 puts Cu's and Ag's filled d levels too high, so such a compound's gap is typically 0.6 to 1.1 eV too narrow, and can close."], "caution": "Some of these results are doubtful; see the notes after them.", "values": {"net_doping_per_cm3": [1e+18, 1e+19, 1e+20, 1e+21], "seebeck_coefficient_microvolt_per_K": {"300 K": [590, 392, 199, 63], "600 K": [678, 482, 287, 120], "900 K": [198, 527, 341, 159]}, "seebeck_coefficient_with_scattering_by_density_of_states_microvolt_per_K": {"300 K": [554, 356, 162, 18], "600 K": [522, 426, 230, 56], "900 K": [-495, 53, 272, 96]}, "seebeck_coefficient_by_axis_microvolt_per_K": {"a": {"300 K": [585, 387, 194, 59], "600 K": [671, 474, 279, 112], "900 K": [257, 520, 332, 150]}, "c": {"300 K": [727, 527, 316, 94], "600 K": [762, 569, 368, 165], "900 K": [-57, 578, 405, 206]}}, "conductivity_over_relaxation_time_1e18_per_ohm_m_s": {"300 K": [0.03, 0.3, 2.9, 23], "600 K": [0.026, 0.26, 2.5, 21], "900 K": [0.039, 0.21, 2.1, 18]}, "conductivity_over_relaxation_time_by_axis_1e18_per_ohm_m_s": {"a": {"300 K": [0.044, 0.43, 4.2, 31], "600 K": [0.035, 0.35, 3.4, 27], "900 K": [0.047, 0.28, 2.7, 23]}, "c": {"300 K": [0.0031, 0.032, 0.4, 9.2], "600 K": [0.0065, 0.065, 0.69, 8.8], "900 K": [0.022, 0.079, 0.79, 8.5]}}, "undoped_seebeck_coefficient_microvolt_per_K": {"600 K": -492, "900 K": -334}, "undoped_seebeck_coefficient_with_scattering_by_density_of_states_microvolt_per_K": {"600 K": -644, "900 K": -413}, "undoped_seebeck_coefficient_by_axis_microvolt_per_K": {"a": {"600 K": -441, "900 K": -305}, "c": {"600 K": -637, "900 K": -413}}, "undoped_conductivity_over_relaxation_time_1e18_per_ohm_m_s": {"600 K": 0.0024, "900 K": 0.06}, "undoped_conductivity_over_relaxation_time_by_axis_1e18_per_ohm_m_s": {"a": {"600 K": 0.0027, "900 K": 0.066}, "c": {"600 K": 0.0019, "900 K": 0.049}}, "undoped_carriers_of_each_sign_per_cm3": {"600 K": 1.1e+16, "900 K": 3.2e+17}, "fermi_level_below_the_valence_band_top_eV": {"300 K": [-0.12, -0.06, 0.01, 0.14], "600 K": [-0.29, -0.17, -0.05, 0.12], "900 K": [-0.49, -0.31, -0.13, 0.08]}, "conductivity_mass_in_electron_masses": {"300 K": [0.94, 0.94, 0.96, 1.2], "600 K": [1.1, 1.1, 1.1, 1.3], "900 K": [1.3, 1.3, 1.4, 1.6]}, "seebeck_mass_in_electron_masses": {"300 K": [2.1, 2.1, 2.1, 2.2], "600 K": [2.1, 2.1, 2.1, 2.2], "900 K": [2.2, 2.2, 2.2, 2.2]}, "highest_power_factor_over_relaxation_time_1e10_W_per_m_K2_s": {"300 K": 12, "600 K": 31, "900 K": 46}, "doping_at_that_power_factor_per_cm3": {"300 K": 2e+20, "600 K": 6e+20, "900 K": 9e+20}, "seebeck_coefficient_at_that_power_factor_microvolt_per_K": {"300 K": 150, "600 K": 148, "900 K": 167}, "gap_of_these_bands_eV": 0.82}, "structure": {"cell": {"a": 5.801, "c": 12.022}, "sites": [["Ag", "4d", 0, 0.5, 0.25], ["Cd", "2a", 0, 0, 0], ["Si", "2b", 0, 0, 0.5], ["Se", "8i", 0.2217, 0.2217, 0.3846]], "relaxed_in": "r²SCAN+rVV10", "starting_structure": "a calculated one, made by putting other elements into a structure from the Materials Project or the Crystallography Open Database and relaxing it with the learned potential PET-OMat"}, "ground_state": {"method": "r²SCAN+rVV10", "program": "dft", "energy_above_hull_meV_per_atom": 30, "magnetic_order": "none"}, "notes_on_the_results": {"notes": ["The undoped crystal's own electrons and holes change the coefficient by 10 μV/K or more up to 10¹⁹ per cm³ at 900 K, and the second set's often at heavier doping and lower temperature too. Those values hang on the gap, and on giving electrons and holes the same relaxation time. r²SCAN usually makes a gap too narrow. HSE06 gives these bands a gap of 1.40 eV.", "The bands have a gap of 0.82 eV, against a gap of 0.82 eV without spin–orbit coupling.", "Within 0.3 eV of their top, the valence bands have maxima at the zone-boundary point k = (0.5, 0.5, 0) (one valley), at Γ (one valley, 0.02 eV lower), at Γ (one valley, 0.10 eV lower) and at a point near k = (0.58, 0, 0) (4 valleys, with one spin, 0.30 eV lower). Here k is in the reciprocal axes of the conventional cell. Valleys with a barrier of under 15 meV between them count as one. Where the coupling parts the spins, a valley that is named for a point may lie beside it.", "The undoped values hang on the gap, and the coefficient above all on the assumption that electrons and holes have the same relaxation time. At 600 K they hold only for a perfect crystal, since a real one's defects can outnumber so few carriers. At 300 K the gap is too wide for the sums to give them."]}, "run_times": {"this_property": ["r²SCAN single point, 2 runs (8 atoms): 7 s (75 k-points) and 10 s (200 k-points) on 4 vCPUs (Intel Xeon).", "r²SCAN single point with band energies, 2 runs (8 atoms, 147 k-points): 10 s (bands at 7 k-points) and 22 s (bands at 71 k-points) on 4 vCPUs (Intel Xeon).", "r²SCAN+SOC single point with band energies, 4 runs (8 atoms, 5×5×5 k-mesh): from 31 s (bands at 27 k-points) to 3.0 min (bands at 100 k-points) on 16 vCPUs (Intel Xeon), summing to 5.9 min.", "BoltzTraP2, band interpolation and Boltzmann transport (8 atoms, 10 bands, 177 irreducible k-points): 8 s on 4 vCPUs (AMD EPYC).", "BoltzTraP2, band interpolation and search for valleys (8 atoms, 10 bands, 177 irreducible k-points): 7 s on 4 vCPUs (AMD EPYC).", "Together these used 99 vCPU-minutes."]}}